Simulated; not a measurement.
{"formula": "Fe2MnGa", "space_group": "Fm-3m", "property": "relaxed structure and ground state", "method": {"name": "optB88-vdW", "program": "VASP 6.6.1", "in_general": "The crystal is relaxed with density functional theory in VASP, a plane-wave PAW code, using optB88-vdW, a nonlocal van der Waals functional, with spin. DFT starts from a learned potential's guess (PET-MAD or PET-OMat) where that lies near the starting structure, and from the starting structure too where the guess goes far. A few collinear magnetic orders are tried wherever a moment survives, and the relaxation keeps the starting symmetry unless such an order lowers it. All this is at 0 K, for perfectly ordered crystals, without zero-point energy, spin–orbit coupling or a Hubbard U. VASP gives the energies, forces and stresses, and our own optimiser moves the atoms and the cell, with the stress corrected for the finite cutoff.", "caveats": ["This functional's exchange is a GGA's, which makes a magnetic insulator's gap far too narrow, or closes it. In our test rev-vdW-DF2 gave NiCl₂ 1.0 eV, where HSE06 gave 4.2."]}, "notes": ["This functional's exchange is a GGA's, which makes a magnetic insulator's gap far too narrow, or closes it. In our test rev-vdW-DF2 gave NiCl₂ 1.0 eV, where HSE06 gave 4.2."], "values": {"volume_Å3_per_atom": 11.43, "density_g_per_cm3": 8.59, "formation_energy_eV_per_atom": -0.067, "band_gap_eV": 0.0, "magnetic_order": "antiferromagnetic", "net_spin_moment_μB_per_formula_unit": 0.0, "largest_atomic_spin_moment_μB": 2.27}, "structure": {"cell": {"a": 5.676}, "sites": [["Fe", "8c", 0.25, 0.25, 0.25], ["Mn", "4a", 0, 0, 0], ["Ga", "4b", 0.5, 0.5, 0.5]], "relaxed_in": "optB88-vdW", "starting_structure": "a calculated one from the Materials Project", "before_relaxation": {"space_group": "Fm-3m", "cell": {"a": 5.693}, "sites": [["Fe", "8c", 0.25, 0.25, 0.25], ["Mn", "4a", 0, 0, 0], ["Ga", "4b", 0.5, 0.5, 0.5]]}}, "notes_on_the_results": {"notes": ["Relaxed Fe₂MnGa: space group Fm-3m, 4 atoms in the primitive cell, 11.43 Å³ per atom, 8.59 g/cm³", "Neighbours: Fe has 4 Mn at 2.46 Å, 4 Ga at 2.46 Å and 6 Fe at 2.84 Å. Mn has 8 Fe at 2.46 Å and 6 Ga at 2.84 Å. Ga has 8 Fe at 2.46 Å and 6 Mn at 2.84 Å.", "Formation energy: −0.067 eV per atom, from ferromagnetic bcc Fe (space group Im-3m), antiferromagnetic γ-Mn (space group I4/mmm, not its usual form) and α-Ga (space group Cmce).", "Magnetism: antiferromagnetic, with no net moment. Spins are opposed in half of the Mn–Mn pairs at 4.01 Å and in all at 5.68 Å. The spins form alternating (111) layers, 3.3 Å apart. The moments within atomic spheres, whose radii are about 0.4 of each atom's shortest bond and so grow with it, are Fe ±0.04, Mn ±2.27 μB.", "This is the lowest state found from 13 collinear starts. On the structure relaxed from parallel spins, rougher runs with fewer k-points give the states these energies in meV per Mn, by the share of Mn–Mn pairs that are opposed: this order (half at 4.02 Å), −21; 2/3 at 4.02 Å, −21; parallel, 0; no moments, +700. With each relaxed and with the full k-points, this state lies 21 meV per Mn below parallel spins.", "Band gap (optB88-vdW): none, so it is a metal. The density of states at the Fermi level, averaged over about 0.1 eV, is 0.31 per eV per atom."]}, "run_times": {"this_calculation": ["The learned potential PET-OMat, first guess at the structure, which DFT may not use (4 atoms): 9 s on 4 vCPUs (AMD EPYC).", "VASP, optB88-vdW single point, 17 runs: from 25 s (4 atoms, 8×8×8 k-mesh, spin-polarised, light settings) to 6.2 min (4 atoms, 5×5×5 k-mesh, spin-polarised, light settings) on 16 vCPUs, summing to 34 min.", "The learned potential PET-OMat, finite-difference Hessian to precondition DFT's relaxation, 7 runs: from 8 s (4 atoms) to 9 s (8 atoms) on 4 vCPUs (Intel Xeon), summing to 60 s.", "VASP, optB88-vdW relaxation, 8 runs: from 58 s (4 atoms, 432 k-points, 3 steps) to 14 min (8 atoms, 1,372 k-points, spin-polarised, 3 steps) on 16 vCPUs, summing to 35 min.", "VASP, optB88-vdW single point with band energies (8 atoms, 1,372 k-points, bands at 150 k-points, spin-polarised): 6.9 min on 16 vCPUs (Intel Xeon).", "Together these used 20 vCPU-hours."]}}